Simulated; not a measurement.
{"material": "amorphous Ta₆₄Mg₃₆ oxide", "family": "amorphous high-κ oxides", "design": {"base": "Ta", "second": "Mg", "second_percent": 36, "third": null, "third_percent": 0, "fourth": null, "fourth_percent": 0, "nitrogen": 0}, "nominal_atomic_percent": {"Mg": 12.16, "O": 66.22, "Ta": 21.62}, "method": "One cell of this glass, which learned potentials quenched from the melt and DFT then relaxed. One cell's values scatter about the glass's. Springs kept the hot anions from pairing. So fast a quench leaves more disorder than a real glass has, and the composition may really crystallise or unmix. VASP then calculated the cells in r²SCAN+rVV10 at one k-point, without spin. A learned potential proposes how the ions follow a strain or a field, and directions in which it slides are pinned. That can leave one cell's modulus a fifth too high. The moduli are Voigt's averages, an upper bound. Neighbours are counted within 1.32 times the cation's usual distance to its three nearest anions, and their means are over the cations. The mean bond length averages each kind of bond's median. The formation energy is from the elements' crystals and molecules, with no correction. The electrons' responses are plain r²SCAN's. The spectrum is of independent electrons on a finer mesh, with the empty bands raised by HSE06's shift. Tauc's line is fitted where α is 30,000 to 200,000 per cm, and no gap is given where it ends well below the cells' lowest transitions. The index is at 633 nm, from ε∞ in a finite field, with that spectrum's dispersion.", "check_against_measurements": {"summary": "Against measurements on dense films and bulk glasses of oxides and oxynitrides, this method's mean error, and its root-mean-square error in a change, were: density 1% low and 5% (45 cases); Young's modulus 18% low and 21% (29 cases); index 1% high and 3% (34 cases); dielectric constant κ 3% low and 37% (76 cases); Tauc gap 13% low and 23% (31 cases, and 1 with no value). Over amorphous materials of all sorts, they were 1% high and 2% for 50 bond lengths, and 1% high and 13% for 53 coordination numbers. No formation energy or thermal conductivity was compared.", "properties": {"density": {"bar": "met", "least_change_taken_as_resolved": "12%"}, "Young's modulus": {"bar": "missed, with an error in a change of 21% (23% among films), against a bar of 11% and 64% for predicting no change", "least_change_taken_as_resolved": "26%"}, "refractive index": {"bar": "missed, with an error in a change of 4.1% among films, against a bar of 3.5% and 19% for predicting no change", "least_change_taken_as_resolved": "7%"}, "dielectric constant κ": {"bar": "missed, with an error in a change of 37% (45% among films), against a bar of 15% and 90% for predicting no change", "least_change_taken_as_resolved": "57%"}, "Tauc gap": {"bar": "missed, with an error in a change of 23%, against a bar of 9% and 39% for predicting no change", "least_change_taken_as_resolved": "26%"}, "mean bond length": {"bar": "missed, with an error in a change of 2.7% among films, against a bar of 2% and 22% for predicting no change", "least_change_taken_as_resolved": "4%"}, "mean coordination number": {"bar": "missed, with an error in a change of 13% (15% among films), against a bar of 10% and 69% for predicting no change", "least_change_taken_as_resolved": "17%"}}}, "atoms_in_the_cell": {"Mg": 13, "O": 68, "Ta": 22}, "density_g_per_cm3": 7.251, "youngs_modulus_gpa": 124.223, "mean_coordination": 5.657, "mean_bond_length_angstrom": 2.012, "formation_energy_ev_per_atom": -3.052, "bulk_modulus_gpa": 91.787, "shear_modulus_gpa": 48.736, "failures": [], "structure_from_the_learned_potential": {"cubic_cell_side_angstrom": 10.793, "positions_angstrom": {"Mg": [[0.153, 9.069, 3.037], [8.334, 1.397, 7.826], [10.495, 5.833, 10.384], [10.596, 9.922, 0.157], [5.657, 10.107, 7.186], [6.978, 2.507, 0.264], [6.435, 0.659, 4.501], [8.571, 6.881, 7.697], [3.594, 5.758, 3.504], [9.972, 1.433, 4.276], [2.104, 3.551, 5.058], [3.493, 8.579, 3.895], [9.758, 2.141, 10.433]], "O": [[2.743, 7.815, 10.146], [7.081, 10.79, 8.443], [5.38, 3.553, 8.107], [1.645, 3.085, 8.523], [3.459, 1.384, 2.472], [0.456, 2.353, 2.786], [0.353, 10.395, 6.922], [5.422, 1.089, 6.252], [0.779, 8.588, 1.192], [5.241, 1.819, 0.848], [4.979, 6.828, 9.682], [2.122, 2.839, 0.883], [0.218, 5.115, 3.235], [8.663, 3.758, 4.493], [4.124, 9.62, 8.519], [0.421, 0.974, 0.37], [0.503, 3.606, 6.351], [5.365, 4.327, 2.142], [2.147, 5.571, 5.114], [8.242, 8.957, 0.851], [7.221, 10.028, 5.739], [7.829, 3.269, 1.857], [9.016, 4.801, 7.967], [9.781, 7.557, 3.597], [7.511, 5.84, 3.205], [2.088, 7.207, 3.114], [9.521, 8.398, 6.774], [8.078, 0.802, 0.44], [10.231, 1.555, 8.63], [1.386, 5.793, 0.801], [6.56, 7.013, 1.183], [5.986, 2.609, 4.257], [6.653, 4.606, 10.352], [10.028, 10.179, 4.674], [10.357, 7.134, 8.928], [3.304, 9.913, 5.332], [4.855, 7.739, 7.017], [4.0, 4.134, 10.572], [1.852, 7.993, 7.634], [2.311, 0.772, 7.497], [9.349, 6.476, 0.985], [8.009, 2.696, 9.38], [5.958, 10.7, 2.721], [5.802, 9.928, 0.039], [7.402, 3.146, 6.801], [9.959, 10.505, 2.094], [3.707, 9.023, 1.942], [1.237, 9.883, 9.373], [4.747, 7.154, 4.374], [7.811, 8.976, 3.287], [1.058, 8.387, 5.008], [9.501, 9.693, 9.343], [10.385, 3.905, 0.414], [7.405, 8.019, 8.902], [10.099, 5.778, 5.747], [3.893, 6.315, 1.52], [6.726, 5.822, 7.528], [2.819, 3.977, 3.019], [7.545, 7.311, 5.542], [8.171, 1.034, 3.565], [9.575, 1.936, 6.253], [3.837, 1.769, 9.226], [1.542, 10.487, 3.272], [3.56, 3.248, 6.477], [1.215, 1.453, 5.239], [3.206, 5.531, 8.239], [2.924, 0.152, 0.354], [5.659, 4.808, 5.256]], "Ta": [[3.507, 7.377, 8.408], [8.626, 8.992, 5.121], [0.863, 4.161, 1.758], [1.535, 1.058, 1.849], [8.263, 7.282, 2.145], [2.342, 7.564, 1.171], [5.862, 6.621, 5.82], [5.365, 5.877, 0.39], [1.518, 10.304, 5.325], [0.654, 1.795, 7.272], [4.695, 10.608, 1.336], [3.42, 3.579, 8.711], [5.42, 2.936, 6.138], [7.593, 9.547, 9.792], [7.113, 3.995, 3.313], [0.641, 6.504, 4.567], [2.913, 0.059, 9.157], [8.119, 10.653, 2.096], [3.969, 3.087, 1.565], [9.418, 3.989, 6.209], [7.163, 4.241, 8.542], [0.121, 8.778, 8.156]]}}, "structure_relaxed_by_dft": {"cubic_cell_side_angstrom": 10.724, "positions_angstrom": {"Mg": [[0.192, 9.073, 3.098], [8.209, 1.341, 7.729], [10.422, 5.717, 10.245], [10.422, 9.844, 0.176], [5.527, 10.01, 7.062], [6.91, 2.456, 0.245], [6.374, 0.675, 4.48], [8.585, 6.797, 7.692], [3.545, 5.729, 3.508], [9.951, 1.394, 4.258], [2.053, 3.508, 5.027], [3.456, 8.546, 3.871], [9.654, 2.114, 10.359]], "O": [[2.733, 7.797, 10.09], [6.992, 10.629, 8.353], [5.316, 3.615, 8.049], [1.609, 2.956, 8.51], [3.417, 1.361, 2.46], [0.442, 2.343, 2.775], [0.292, 10.352, 6.877], [5.407, 1.112, 6.231], [0.786, 8.627, 1.231], [5.189, 1.786, 0.811], [4.94, 6.723, 9.612], [2.078, 2.786, 0.872], [0.228, 5.099, 3.259], [8.601, 3.776, 4.474], [4.102, 9.526, 8.486], [0.407, 0.96, 0.297], [0.488, 3.589, 6.35], [5.356, 4.303, 2.094], [2.142, 5.523, 5.125], [8.39, 8.957, 0.831], [7.124, 9.952, 5.674], [7.83, 3.208, 1.789], [8.997, 4.731, 8.028], [9.747, 7.535, 3.582], [7.478, 5.772, 3.103], [2.05, 7.167, 3.121], [9.415, 8.336, 6.733], [8.055, 0.788, 0.424], [10.078, 1.519, 8.558], [1.361, 5.76, 0.792], [6.542, 7.089, 1.155], [5.906, 2.596, 4.193], [6.65, 4.59, 10.34], [9.956, 10.12, 4.658], [10.319, 7.075, 8.856], [3.449, 9.853, 5.348], [4.851, 7.687, 6.974], [3.952, 4.098, 10.503], [1.861, 7.984, 7.576], [2.314, 0.667, 7.323], [9.317, 6.411, 0.929], [7.873, 2.619, 9.279], [5.949, 10.663, 2.7], [5.783, 9.814, 0.068], [7.344, 3.148, 6.752], [9.998, 10.592, 2.16], [3.675, 8.961, 1.937], [1.203, 9.85, 9.312], [4.7, 7.129, 4.319], [7.788, 8.955, 3.208], [1.112, 8.382, 5.036], [9.416, 9.643, 9.231], [10.316, 3.852, 0.392], [7.392, 7.855, 8.931], [10.005, 5.773, 5.768], [3.87, 6.292, 1.535], [6.775, 5.779, 7.383], [2.772, 3.966, 2.982], [7.49, 7.258, 5.343], [8.118, 1.094, 3.578], [9.492, 1.922, 6.19], [3.845, 1.734, 9.108], [1.625, 10.415, 3.341], [3.497, 3.218, 6.454], [1.197, 1.472, 5.203], [3.106, 5.486, 8.19], [2.899, 0.15, 0.344], [5.567, 4.779, 5.174]], "Ta": [[3.488, 7.333, 8.359], [8.563, 8.936, 5.089], [0.836, 4.119, 1.768], [1.468, 0.996, 1.821], [8.27, 7.234, 2.115], [2.289, 7.509, 1.169], [5.832, 6.585, 5.741], [5.366, 5.864, 0.447], [1.651, 10.285, 5.395], [0.607, 1.755, 7.238], [4.655, 10.532, 1.345], [3.372, 3.562, 8.646], [5.365, 2.955, 6.09], [7.512, 9.441, 9.736], [7.094, 3.921, 3.248], [0.648, 6.491, 4.594], [2.895, 0.056, 9.083], [8.111, 10.628, 2.122], [3.926, 3.058, 1.54], [9.335, 3.971, 6.203], [7.117, 4.231, 8.523], [0.103, 8.752, 8.104]]}}, "run_times": ["melt and quench on the learned potential PET-MAD-S 1.6 (with VASP's single points, to correct its pressure), 6 runs (101 to 103 atoms): 6,118 to 8,147 s each on 4 vCPUs (AMD EPYC).", "r²SCAN+rVV10 relaxation in VASP, 6 runs (101 to 103 atoms): 439 to 1,358 s each on 16 vCPUs (AMD EPYC, Intel Xeon).", "r²SCAN response to a field in VASP, 4 runs (101 to 103 atoms): 1,287 to 2,538 s each on 16 vCPUs (AMD EPYC, Intel Xeon).", "r²SCAN+rVV10 force constants in VASP, 4 runs (101 to 103 atoms): 582 to 754 s each on 16 vCPUs (AMD EPYC).", "r²SCAN+rVV10 elastic constants in VASP, 6 runs (101 to 103 atoms): 804 to 1,239 s each on 16 vCPUs (AMD EPYC, Intel Xeon).", "HSE06 levels in VASP, 4 runs (101 to 103 atoms): 125 to 303 s each on 16 vCPUs (AMD EPYC, Intel Xeon).", "r²SCAN optical spectrum in VASP, 4 runs (101 to 103 atoms): 429 to 816 s each on 16 vCPUs (AMD EPYC, Intel Xeon)."]}